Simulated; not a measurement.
{"formula": "Sr2MnGaO5", "space_group": "Ima2", "property": "quasiparticle band gap", "method": {"name": "G₀W₀ from r²SCAN, without phonons or spin–orbit coupling, but for the values that name the coupling", "program": "VASP 6.6.1", "known_error": "In our tests on 16 magnetic insulators of 3d metals, G₀W₀ from r²SCAN missed the measured gap, mostly an optical one, by 0.35 eV on average and by 1.1 at worst, and was usually too narrow."}, "notes": ["The d orbitals of Mn are filled as in the ground state, but neither r²SCAN nor G₀W₀ has a U.", "Excitations within a partly filled d shell can absorb light far below this gap.", "VASP gives the quasiparticle levels, in the ground state's magnetic order, and our own scripts extrapolate them in k-points and basis and interpolate them between k-points.", "Coordinates of k are in the reciprocal axes of the conventional cell.", "The remaining notes are on the crystal's structure and ground state.", "r²SCAN+U can choose the wrong magnetic order, or give one to a crystal that really has none."], "caution": "The crystal's structure or ground state is in some doubt; see the notes after the results.", "values": {"band_gap_eV": 2.79, "gap_type": "indirect", "valence_top_at": "zone-boundary point k = (0.5, 0.5, 0)", "conduction_bottom_at": "Γ", "least_direct_gap_eV": 3.02, "least_direct_gap_at": "zone-boundary point k = (1, 0, 0)", "numerical_error_eV": 0.09, "band_gap_with_spin_orbit_eV": 2.78, "band_gap_in_r²SCAN_eV": 1.08, "quasiparticle_weight_at_valence_top": 0.72, "quasiparticle_weight_at_conduction_bottom": 0.7}, "structure": {"cell": {"a": 16.33, "b": 5.498, "c": 5.355}, "sites": [["Sr", "8c", 0.1122, 0.0134, 0], ["Mn", "4a", 0, 0, 0.5027], ["Ga", "4b", 0.25, 0.5695, 0.9601], ["O", "4b", 0.25, 0.6222, 0.6119], ["O", "8c", 0.0049, 0.7484, 0.7517], ["O", "8c", 0.1457, 0.0423, 0.5196]], "relaxed_in": "r²SCAN+U (U = 1.7 eV on Mn)", "starting_structure": "a measured one from the Crystallography Open Database"}, "ground_state": {"method": "r²SCAN+U", "program": "our DFT code", "energy_above_hull_meV_per_atom": 0, "band_gap_eV": 1.49, "magnetic_order": "antiferromagnetic"}, "notes_on_the_results": {"notes": ["By their charge within the atoms' spheres, the states at the top are 45% Mn d and 37% O p, and those at the bottom 86% Mn d. In these runs r²SCAN's own gap is 1.08 eV, and these two states lie 1.11 eV apart in it. The electrons' permittivity ε∞, in the RPA on r²SCAN's orbitals, is 4.1 on the finest mesh, and 4.5 on the one before. The quasiparticles' weights Z are 0.72 at the top and 0.70 at the bottom.", "Convergence: meshes of 8 and 15 k-points, with the screening and the empty bands cut off at 100 eV, put the two edge states 3.07 eV apart. Extrapolating the mesh changes that by −0.01 eV, and extrapolating the basis by −0.27 eV. These steps are numerical, and only their sum is G₀W₀'s gap. The basis's effect was found on a coarse mesh, with cutoffs of up to 350 eV, and carried to these states by a fit on their orbitals. The gap's numerical error is about ±0.09 eV, mostly from the basis.", "With spin–orbit coupling and the spins along c, the gap is 2.78 eV. The shifts are those of like states in self-consistent r²SCAN+U, at the edges' k-points and others near them in energy. That run has a U of 4 eV, starts from the collinear filling of the d orbitals, and tries no other.", "The remaining notes are on the crystal's structure and ground state.", "Against the structure on which the magnetic orders were first compared, the lowest one's relaxation strains the crystal by up to 2.2% and shifts atoms by up to 0.06 Å."]}, "run_times": {"this_property": ["Our DFT code, r²SCAN+U single point with band energies (18 atoms, 147 k-points, bands at 5 k-points, spin-polarised): 25 s on 16 vCPUs (AMD EPYC)."]}}